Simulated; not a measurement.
{"formula": "BaMg4Ge3", "space_group": "P4/mmm", "property": "relaxed structure and formation energy", "method": {"name": "r²SCAN", "program": "dft", "known_error": "On alloys and other crystals with few anions or none in our tests, it missed measured formation enthalpies by 0.05 eV per atom and volumes by 1.5% on average."}, "notes": ["A learned potential took the relaxation's first steps, and DFT finished it. No distortion of lower symmetry was looked for, except any that an order of spins or orbitals brings, so the crystal may be unstable against one.", "The hull is built from a list of measured and predicted phases of these elements, in the same method. Most of those were relaxed by a learned potential and then loosely by DFT, which in a few left the potential's cell as it was.", "The states at the Fermi level are averaged over about 0.1 eV.", "A label such as Ge1 counts that element's sites, in the structure's order.", "The formation energy is relative to bcc Ba, hcp Mg and diamond Ge.", "Our list of phases has no other structure of this formula, so none was compared."], "values": {"formation_energy_eV_per_atom": -0.486, "energy_above_hull_meV_per_atom": 0, "cohesive_energy_eV_per_atom": 3.05, "band_gap_eV": 0.0, "states_at_fermi_level_per_eV_per_atom": 0.07, "unenhanced_sommerfeld_coefficient_mJ_per_K2_per_mol_of_atoms": 0.17, "density_g_per_cm3": 4.01, "volume_Å3_per_atom": 23.42, "magnetic_order": "none", "dimensions_of_bonding": 3, "is_polar": false, "nearest_neighbours_Å": {"Ge–Ge": 2.59, "Mg–Ge": 2.76, "Ba–Ge": 3.52}, "neighbours": {"Ba": "8 Ge at 3.52 Å and 8 Mg at 3.62 Å", "Mg": "4 Ge (2 at 2.76 and 2 at 2.80 Å), 5 Mg (1 at 3.16 and 4 at 3.27 Å) and 2 Ba at 3.62 Å", "Ge1": "8 Mg at 2.80 Å [cube]", "Ge2": "1 Ge at 2.59 Å, 4 Mg at 2.76 Å and 4 Ba at 3.52 Å"}, "lowest_mixture_of_other_formulas": [{"formula": "BaMg2Ge2", "space_group": "I4/mmm", "share_of_atoms": 0.625, "formation_energy_eV_per_atom": -0.556, "structure_is_from": "the Materials Project"}, {"formula": "Mg2Ge", "space_group": "Fm-3m", "share_of_atoms": 0.375, "formation_energy_eV_per_atom": -0.351, "structure_is_from": "the Materials Project"}], "energy_above_that_mixture_meV_per_atom": -7}, "structure": {"cell": {"a": 4.631, "c": 8.736}, "sites": [["Ba", "1a", 0, 0, 0], ["Mg", "4i", 0, 0.5, 0.3192], ["Ge", "1b", 0, 0, 0.5], ["Ge", "2h", 0.5, 0.5, 0.1483]], "relaxed_in": "r²SCAN", "before_relaxation": {"source": "a measured one from the Crystallography Open Database", "space_group": "P4/mmm", "cell": {"a": 4.633, "c": 8.746}, "sites": [["Ba", "1a", 0, 0, 0], ["Mg", "4i", 0, 0.5, 0.3188], ["Ge", "1b", 0, 0, 0.5], ["Ge", "2h", 0.5, 0.5, 0.1472]]}}, "measured": ["Measured at 298 K: a = 4.633 Å and c = 8.746 Å (Inorganic Chemistry, 1999; COD 4322260). The relaxed volume is 0.2% smaller. In the measured cell, the relaxed fractional coordinates put every atom within 0.01 Å of its measured place."], "notes_on_the_results": {"notes": ["The relaxed crystal is itself among the listed phases, one from the Materials Project, and the Materials Project or the COD lists a sample in its space group.", "No moments survive from a start with parallel spins.", "It has no gap, as the valence and conduction bands overlap, by at least 0.37 eV."]}, "run_times": {"relaxation_and_ground_state": ["The learned potential PET-MAD, first guess at the structure, which DFT may not use (8 atoms): 10 s on 4 vCPUs (AMD EPYC).", "r²SCAN single point, 4 runs (8 atoms): from 6 s (75 k-points, spin-polarised) to 14 s (192 k-points, spin-polarised, light settings) on 4 vCPUs (AMD EPYC), summing to 35 s.", "r²SCAN relaxation (8 atoms, 192 k-points, 4 steps): 16 s on 4 vCPUs (AMD EPYC).", "r²SCAN single point with band energies, 3 runs (8 atoms, 216 k-points): from 6 s (bands at 7 k-points) to 20 s (bands at 27 k-points) on 4 vCPUs, summing to 38 s.", "r²SCAN single point with band energies (8 atoms, 216 k-points, bands at 365 k-points): 8 s on 16 vCPUs (AMD EPYC).", "Together these used 8.7 vCPU-minutes."]}}